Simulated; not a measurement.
{"formula": "Sr4GeAs4", "space_group": "P4_2/nmc", "property": "electric field gradients and quadrupole couplings", "method": {"name": "r²SCAN+rVV10", "program": "dft", "known_error": "In our tests on 74 crystals, 83 quadrupole couplings of various elements lay typically 10% from the measured ones, and within 25% four times in five, though small ones can be far off."}, "notes": ["The gradients are for atoms at rest. Vzz is the tensor's principal value of largest size. A coupling is the size of eQVzz/h, for the isotope's tabulated quadrupole moment Q (Stone, IAEA, INDC(NDS)-0833, 2021)."], "caution": "The crystal's structure or ground state is in some doubt; see the notes after the results.", "structure": {"origin_choice": 2, "cell": {"a": 8.935, "c": 6.543}, "sites": [["Sr", "8g", 0.25, 0.017, 0.5634], ["Ge", "2a", 0.75, 0.25, 0.75], ["As", "8g", 0.25, 0.5196, 0.043]], "relaxed_in": "r²SCAN+rVV10", "starting_structure": "a calculated one from the Alexandria database"}, "values": {"sites": {"Sr": {"Vzz_1e21_V_per_m2": -2.65, "asymmetry": 0.63, "isotope": "87Sr", "quadrupole_coupling_size_MHz": 19.5, "highest_NQR_line_MHz": 3.15}, "Ge": {"Vzz_1e21_V_per_m2": 0.178, "asymmetry": 0.0, "isotope": "73Ge", "quadrupole_coupling_size_MHz": 0.844, "highest_NQR_line_MHz": 0.141}, "As": {"Vzz_1e21_V_per_m2": 23.7, "asymmetry": 0.34, "Vzz_axis": "towards a neighbouring Ge", "isotope": "75As", "quadrupole_coupling_size_MHz": 179, "highest_NQR_line_MHz": 90.9}}}, "ground_state": {"method": "r²SCAN+rVV10", "program": "dft", "energy_above_hull_meV_per_atom": 30, "magnetic_order": "none"}, "notes_on_the_results": {"notes": ["By Löwdin's projections, As's p orbital along the axis of Vzz holds 1.04 electrons, and the two across it 1.45 each on average. These counts move charge from anions to cations, so they compare only between sites with like neighbours, and to about 0.03 electron. In our tests such counts followed large changes of a gradient, but not always those of about 10%.", "The remaining notes are on the crystal's structure and ground state.", "The crystal lies 30 meV per atom above another structure of this formula, one from the Materials Project in space group P-43n.", "In r²SCAN+rVV10, a gap as narrow as this crystal's is often half the real one, or less."]}, "run_times": {"this_property": ["r²SCAN+rVV10 single point with electric field gradients (18 atoms, 72 k-points): 32 s on 4 vCPUs (AMD EPYC).", "r²SCAN+rVV10 single point (18 atoms, 72 k-points): 45 s on 4 vCPUs (AMD EPYC).", "Together these used 5.1 vCPU-minutes."]}}